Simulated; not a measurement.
{"subject": "A step of wet etching: the Ga–O bond of GaCl₂(H₂O)–OGa(OH)₂(H₂O), attacked in water by HCl, with 3 further water molecules", "context": "The cluster is a free molecule that stands for one site of Ga₂O₃, with no lattice to hold it. A metal starts with at most four neighbours here, fewer than it has in many solids, and so may react far more easily than its film. Its levels include its uptake of water, which is taken to be fast, so they aren't like for like with a nonmetal's. It can take up only the case's own few waters, which it shares with any second metal, so it may still have too few. The etchant is met in hydrochloric acid and the SC-2 clean. Clusters and etchants are crossed systematically, so this needn't be a workable etch, and one step's rate isn't a film's etch rate.", "cluster_smiles": "[OH][Ga]([OH])(<-[OH2])[O:2][Ga:1](<-[OH2])([Cl])[Cl]", "etchant_smiles": "[ClH:3]", "numbered_atoms": "1 is the centre, 2 leaves it, and 3 or an atom like it attacks. Protons on N, O, S and halogens are free to move, so the names are of the starting forms.", "total_charge": 0, "method": {"search": "A learned potential (OrbMol-v2), with a correction for the solvent that we fitted to DFT, searched at random for the complexes, intermediates and saddles, with protons passing directly or by way of the other molecules. It kept only paths on which the named etchant breaks the named bond, though a water may bind the centre too, and which leave the cluster's other bonds whole. So an attack by another of the molecules, on another bond or on a capping group may be faster. It also left out structures with a further bridge to a metal, which can be much lower. Most of that search ran on a quicker network that we taught to copy the potential, which then refined the lowest. A second search tried more of the waters on each metal, and other ways of sharing them and their protons, at the minima and saddles of the likelier paths, and a third did so again at those that then seemed to decide the barrier. DFT converged those that seemed clearly lower, and ωB97M-V chose among them. B3LYP-D4 binds each of a metal's ligands about 10 kJ/mol more weakly than ωB97M-V. That, and its liking for H₃O⁺, were then allowed for in choosing those forms, the paths and the side wells. All structures are closed shells, so no path by way of radicals, or of the solid's own electrons and holes, was searched.", "structures_and_vibrations": "B3LYP-D4 in PySCF, in a C-PCM continuum of water with SMD's radii (but at least 2 Å for metals), then converged the lowest candidates, followed each saddle downhill to both its ends by relaxations in short steps, and gave the vibrations, by differences of its forces. Its basis is def2-SVP on H to F, and def2-TZVP on heavier atoms without the main groups' f functions, with diffuse functions on N, chalcogens and halogens. Every structure, vibration and energy here is from DFT or beyond. ", "energies": "Final energies are single points by PySCF, in the def2-TZVPD basis with density fitting, in SMD's continuum of water at 25 °C, with SMD18's radii for Br and I and at least 2 Å for each metal. Elements past Kr have def2's scalar-relativistic core potentials, and there is no other relativity, no spin–orbit coupling and no counterpoise correction. The second continuum is C-PCM, with 1.2 times the van der Waals radii (1.32 Å for H, and at least 2.4 Å for metals) and no surface tensions. The values in a vacuum are on the same structures. There most ions with two or more negative charges don't bind their last electrons, which only the basis holds in. CCSD(T) is a composite estimate of its basis limit in a vacuum, with ωB97M-V's solvation energy added: Hartree–Fock in quadruple zeta, MP2's correlation extrapolated from triple and quadruple zeta (both by PySCF), and Psi4's DLPNO-CCSD(T) less its local MP2 in triple zeta, with its normal cut-offs, but for a tight one on pairs and looser ones on triples. The bases are jun-cc-pV(n+d)Z for H, B to F and Al to Cl, cc-pwCVnZ for the d block, and aug-cc-pwCVnZ less its highest diffuse shell for the heavier p block, with core potentials from Cu on. The d block's outer cores and the heavier p block's d shells are correlated, and other cores are frozen. On 14 small reactions of ours, the local approximation was 0.014 eV (0.6% of their mean size) from canonical CCSD(T) on average, and at most 0.04 eV (3%), and bound every complex a little too weakly.", "charges_and_bond_orders": "Charges, Wiberg's bond orders (both in intrinsic atomic orbitals) and frontier levels are ωB97M-V's in SMD. Atoms are numbered by their lines in that point's own structure, and angles are in degrees.", "free_energies": "A free energy adds to each method's energy the zero-point and thermal terms of a rigid rotor and harmonic oscillator, with Grimme's free-rotor entropy for soft modes, at 1 mol/L. Each state is the lowest arrangement that was found for it, with no symmetry number or entropy of conformers, so values are for one bond. Changes of conformer and of hydrogen bonds, the moves of protons away from an intermediate's centre or within the reactants' and products' complexes, and a metal's uptake of water are all taken to be fast.", "barriers_and_rates": "The barrier is the largest rise in free energy along the path, from the separate reactants, their complex, or any intermediate that is reached before that rise's top. B3LYP-D4, with estimated thermal terms, judges which minima off the path are so reached. But where such a minimum seemed deep enough to raise the barrier, and its way in lay within about 30 kJ/mol of that top, ωB97M-V at 25 °C settles it for all methods. Every method's barrier is along the path that is lowest by ωB97M-V, which needn't be its own lowest. Rates are Eyring's, with no tunnelling or recrossing. The continuum is that of pure water at 25 °C at every temperature, which is a rough stand-in for a hot or concentrated bath, and its own entropy is counted in the energy. Bringing molecules together costs a gas's entropy here, so a barrier from the separate reactants probably grows too fast with temperature, by roughly 15 kJ/mol in 100 K, and these rates give no reliable activation energy."}, "known_errors": "These calculations missed their check against measurements, in every method. On 31 measured rates of molecules in water, ωB97M-V's barriers are 13 kJ/mol (17%) off on average, which is over a hundredfold in rate. It orders 49 of 53 clearly different pairs of molecules' rates rightly, but its differences are about as far off as the measured ones are large. Against 19 etch rates of Si, Ge and their compounds, each taken as one site's barrier, it's 27 kJ/mol (30%) off, and orders only 16 of 21 clear pairs rightly, so it doesn't predict selectivities. Its 22 activation energies are 30 kJ/mol (51%) too low on average. No molecule tested an oxidation, fluoride's attack on Si, or any bond of Si or Ge but Si–O, and nothing tested HfO₂, ZrO₂, a low-k film or any III–V compound but AlN. For metals, ωB97M-V's barriers are 15 kJ/mol (29%) too low on average for eight exchanges on dissolved Al and Ga. Against nine etch rates of metals' oxides they are 44 (54%) too low, and order only 8 of 14 clear pairs rightly. In our own tests, three new searches in place of the one, with an earlier and less thorough way of following them up, moved 102 barriers by 4 kJ/mol (6%) on average, 13 of them by over 10, and by at most 26. Converging and vibrating the structures again in a triple-zeta basis on every atom moved 21 smaller cases' barriers by 1.2 kJ/mol (1.4%) on average, and by at most 4. The forces leave out the grid's response. Adding it, on a finer grid, moved 34 structures' free energies by 0.3 kJ/mol on average (0.4% of a typical barrier), and by at most 3.", "separate_reactants": {"about": "The zero of every level is the cluster alone at 1 mol/L, and the etchant together with its waters at 1 mol/L, each in the continuum. That leaves out the coming together of Cl⁻ and H₃O⁺ from a dilute bath, whose free energy is +22 kJ/mol by ωB97M-V at 1 mol/L, from three waters round each. The cluster's form has OH(Ga) and OH(Ga)(Ga) in place of the named form's O(Ga)(Ga) and OH₂(Ga), since none was found that is clearly lower by ωB97M-V. Its metal has taken up no more water there, so the other levels include any that it then binds.", "cluster": {"centre": "Ga6", "centre's_charge": 1.1, "centre's_neighbours": [{"atoms": "Ga6–O5", "group": "OH(Ga), which leaves", "length_ang": 1.914, "bond_order": 0.47, "charge": -0.81, "hydrogen_bonds_accepted": 0}, {"atoms": "Ga6–O7", "group": "OH", "length_ang": 1.854, "bond_order": 0.61, "charge": -0.85, "hydrogen_bonds_accepted": 1, "angle_from_the_leaving_atom": 99}, {"atoms": "Ga6–Cl8", "group": "Cl", "length_ang": 2.198, "bond_order": 0.85, "charge": -0.41, "hydrogen_bonds_accepted": 0, "angle_from_the_leaving_atom": 108}, {"atoms": "Ga6–Cl9", "group": "Cl", "length_ang": 2.2, "bond_order": 0.84, "charge": -0.41, "hydrogen_bonds_accepted": 0, "angle_from_the_leaving_atom": 109}], "highest_filled_eV": -10.901, "lowest_empty_eV": 0.189}, "etchant_with_its_waters": {"molecules": "Cl⁻ + H₃O⁺ + 2 H₂O", "highest_filled_eV": -9.665}}, "mechanism": "binding first: the metal takes a new group, beside its waters or in place of one, and the bond breaks afterwards", "lowest_path_found": [{"point": "the reactants' complex", "molecules": "Ga₂H₁₁O₇Cl₂⁺ + Cl⁻ + H₂O", "free_energy_at_25_C_kJ_per_mol": {"ωB97M-V": -39.8, "PBE0-D3(BJ)": -25.2, "r²SCAN-D4": -37.4, "LC-ωPBE-D3(BJ)": -28.5, "ωB97M-V in C-PCM": -50.5}, "energy_without_thermal_terms_by_ωB97M-V_kJ_per_mol": -111.5, "centre": "Ga6", "centre's_charge": 1.07, "centre's_neighbours": [{"atoms": "Ga6–O5", "group": "OH(Ga), which leaves", "length_ang": 1.886, "bond_order": 0.52, "charge": -0.81, "hydrogen_bonds_accepted": 0}, {"atoms": "Ga6–O7", "group": "OH", "length_ang": 1.848, "bond_order": 0.62, "charge": -0.87, "hydrogen_bonds_accepted": 1, "angle_from_the_leaving_atom": 101}, {"atoms": "Ga6–Cl8", "group": "Cl", "length_ang": 2.23, "bond_order": 0.78, "charge": -0.42, "hydrogen_bonds_accepted": 1, "angle_from_the_leaving_atom": 106}, {"atoms": "Ga6–Cl9", "group": "Cl", "length_ang": 2.196, "bond_order": 0.86, "charge": -0.4, "hydrogen_bonds_accepted": 0, "angle_from_the_leaving_atom": 111}], "imaginary_modes_counted_as_real_per_cm": ["13i"]}, {"point": "saddle 1", "what": "Between the two ends of its descents, Ga6–Cl10 forms.", "unstable_mode_per_cm": "72i", "that_mode_mostly_changes": ["Ga6–Cl10"], "free_energy_at_25_C_kJ_per_mol": {"ωB97M-V": -5.9, "PBE0-D3(BJ)": 4.0, "r²SCAN-D4": -5.3, "LC-ωPBE-D3(BJ)": 4.0, "ωB97M-V in C-PCM": -14.9}, "energy_without_thermal_terms_by_ωB97M-V_kJ_per_mol": -83.6, "centre": "Ga6", "centre's_charge": 0.97, "centre's_neighbours": [{"atoms": "Ga6–O5", "group": "OH(Ga), which leaves", "length_ang": 1.928, "bond_order": 0.47, "charge": -0.81, "hydrogen_bonds_accepted": 0}, {"atoms": "Ga6–O7", "group": "OH", "length_ang": 1.92, "bond_order": 0.51, "charge": -0.84, "hydrogen_bonds_accepted": 2, "angle_from_the_leaving_atom": 92}, {"atoms": "Ga6–Cl8", "group": "Cl", "length_ang": 2.223, "bond_order": 0.82, "charge": -0.42, "hydrogen_bonds_accepted": 0, "angle_from_the_leaving_atom": 120}, {"atoms": "Ga6–Cl9", "group": "Cl", "length_ang": 2.229, "bond_order": 0.79, "charge": -0.43, "hydrogen_bonds_accepted": 0, "angle_from_the_leaving_atom": 117}, {"atoms": "Ga6–Cl10", "group": "Cl", "length_ang": 2.798, "bond_order": 0.32, "charge": -0.64, "hydrogen_bonds_accepted": 1, "angle_from_the_leaving_atom": 74}]}, {"point": "intermediate 1", "what": "an intermediate with the bond whole, and a new group other than water on the metal", "molecules": "Ga₂H₅O₄Cl₃ + 4 H₂O", "free_energy_at_25_C_kJ_per_mol": {"ωB97M-V": -37.5, "PBE0-D3(BJ)": -37.9, "r²SCAN-D4": -34.5, "LC-ωPBE-D3(BJ)": -35.7, "ωB97M-V in C-PCM": -43.6}, "energy_without_thermal_terms_by_ωB97M-V_kJ_per_mol": -103.4, "centre": "Ga6", "centre's_charge": 0.91, "centre's_neighbours": [{"atoms": "Ga6–O5", "group": "OH(Ga), which leaves", "length_ang": 1.889, "bond_order": 0.51, "charge": -0.83, "hydrogen_bonds_accepted": 0}, {"atoms": "Ga6–Cl8", "group": "Cl", "length_ang": 2.218, "bond_order": 0.79, "charge": -0.41, "hydrogen_bonds_accepted": 1, "angle_from_the_leaving_atom": 109}, {"atoms": "Ga6–Cl9", "group": "Cl", "length_ang": 2.201, "bond_order": 0.83, "charge": -0.41, "hydrogen_bonds_accepted": 0, "angle_from_the_leaving_atom": 108}, {"atoms": "Ga6–Cl10", "group": "Cl", "length_ang": 2.204, "bond_order": 0.83, "charge": -0.41, "hydrogen_bonds_accepted": 0, "angle_from_the_leaving_atom": 106}]}, {"point": "saddle 2", "what": "Between the two ends of its descents, Ga6–O5 breaks.", "unstable_mode_per_cm": "67i", "that_mode_mostly_changes": ["O5–Ga6"], "free_energy_at_25_C_kJ_per_mol": {"ωB97M-V": -8.1, "PBE0-D3(BJ)": 4.3, "r²SCAN-D4": -2.3, "LC-ωPBE-D3(BJ)": 3.1, "ωB97M-V in C-PCM": -21.2}, "energy_without_thermal_terms_by_ωB97M-V_kJ_per_mol": -84.6, "centre": "Ga6", "centre's_charge": 0.9, "centre's_neighbours": [{"atoms": "Ga6–O5", "group": "OH(Ga), which leaves", "length_ang": 2.782, "bond_order": 0.11, "charge": -0.88, "hydrogen_bonds_accepted": 0}, {"atoms": "Ga6–O7", "group": "OH", "length_ang": 1.871, "bond_order": 0.57, "charge": -0.82, "hydrogen_bonds_accepted": 2, "angle_from_the_leaving_atom": 78}, {"atoms": "Ga6–Cl8", "group": "Cl", "length_ang": 2.237, "bond_order": 0.76, "charge": -0.41, "hydrogen_bonds_accepted": 1, "angle_from_the_leaving_atom": 80}, {"atoms": "Ga6–Cl9", "group": "Cl", "length_ang": 2.219, "bond_order": 0.8, "charge": -0.42, "hydrogen_bonds_accepted": 0, "angle_from_the_leaving_atom": 77}, {"atoms": "Ga6–Cl10", "group": "Cl", "length_ang": 2.27, "bond_order": 0.74, "charge": -0.48, "hydrogen_bonds_accepted": 0, "angle_from_the_leaving_atom": 178}]}, {"point": "the products' complex", "molecules": "GaH₆O₄⁺ + GaHOCl₃⁻ + 3 H₂O", "free_energy_at_25_C_kJ_per_mol": {"ωB97M-V": -23.2, "PBE0-D3(BJ)": -29.1, "r²SCAN-D4": -24.0, "LC-ωPBE-D3(BJ)": -23.6, "ωB97M-V in C-PCM": -29.1}, "energy_without_thermal_terms_by_ωB97M-V_kJ_per_mol": -86.7, "centre": "Ga6", "centre's_charge": 0.92, "centre's_neighbours": [{"atoms": "Ga6–O5", "group": "OH₂(Ga), which leaves", "length_ang": 3.943, "bond_order": 0, "charge": -0.7, "hydrogen_bonds_accepted": 0}, {"atoms": "Ga6–O7", "group": "OH", "length_ang": 1.852, "bond_order": 0.61, "charge": -0.85, "hydrogen_bonds_accepted": 1}, {"atoms": "Ga6–Cl8", "group": "Cl", "length_ang": 2.239, "bond_order": 0.75, "charge": -0.41, "hydrogen_bonds_accepted": 1}, {"atoms": "Ga6–Cl9", "group": "Cl", "length_ang": 2.21, "bond_order": 0.83, "charge": -0.42, "hydrogen_bonds_accepted": 0}, {"atoms": "Ga6–Cl10", "group": "Cl", "length_ang": 2.225, "bond_order": 0.78, "charge": -0.42, "hydrogen_bonds_accepted": 1}], "imaginary_modes_counted_as_real_per_cm": ["2i"]}], "barrier": {"at_25_C_kJ_per_mol": {"ωB97M-V": 33.8, "PBE0-D3(BJ)": 42.2, "r²SCAN-D4": 35.1, "LC-ωPBE-D3(BJ)": 38.8, "ωB97M-V in C-PCM": 35.6}, "range_over_the_methods_kJ_per_mol": 8.4, "that_range_as_percent_of_ωB97M-V's_barrier": 25, "by_ωB97M-V_it_runs": "from the reactants' complex to saddle 1", "its_parts_by_ωB97M-V_kJ_per_mol": {"energy_in_a_vacuum": 38.9, "the_continuum": -11.0, "zero_point_energy": 0.5, "thermal_enthalpy": -4.2, "minus_T_times_entropy": 9.6}, "the_same_rise_by_the_structures'_B3LYP-D4_kJ_per_mol": 29.8}, "rates": [{"celsius": 25, "barrier_by_ωB97M-V_kJ_per_mol": 33.8, "log10_of_the_rate_per_second_with_1_mol_per_L_of_etchant_with_its_parts_together": {"ωB97M-V": 6.9, "PBE0-D3(BJ)": 5.4, "r²SCAN-D4": 6.6, "LC-ωPBE-D3(BJ)": 6.0, "ωB97M-V in C-PCM": 6.5}}, {"celsius": 80, "barrier_by_ωB97M-V_kJ_per_mol": 35.6, "log10_of_the_rate_per_second_with_1_mol_per_L_of_etchant_with_its_parts_together": {"ωB97M-V": 7.6, "PBE0-D3(BJ)": 6.4, "r²SCAN-D4": 7.5, "LC-ωPBE-D3(BJ)": 6.9, "ωB97M-V in C-PCM": 7.3}}], "net_reaction": {"about": "That bond's reaction with the neutral reagent, between separate molecules in the continuum with no explicit water, each at 1 mol/L but for water, which is pure. The form of [OH][Ga]([OH])(<-[OH2])[O][Ga](<-[OH2])([Cl])[Cl] that is used has OH(Ga) and OH(Ga)(Ga) in place of the named form's O(Ga)(Ga) and OH₂(Ga), since none was found that is clearly lower by ωB97M-V. Against eight measured equilibria, ωB97M-V's net reactions are 28 kJ/mol (109%) too favourable for the four in which HF replaces a borate's OH, and 6 (47%) off on average for the rest.", "smiles": "Cl + [OH][Ga]([OH])(<-[OH2])[O][Ga](<-[OH2])([Cl])[Cl] >> [OH2]->[Ga]([Cl])([Cl])[Cl] + [OH][Ga]([OH])([OH])<-[OH2]", "free_energy_at_25_C_kJ_per_mol": {"ωB97M-V": -19.4, "PBE0-D3(BJ)": -17.5, "r²SCAN-D4": -13.1, "LC-ωPBE-D3(BJ)": -14.3, "CCSD(T)": -20.5, "ωB97M-V in C-PCM": -7.6}, "energy_without_thermal_terms_by_ωB97M-V_kJ_per_mol": -10.0}, "starts_in_the_search": 11566, "series": ["MCl₂(H₂O)–OM(OH)₂(H₂O), in which what changes is the element M", "GaCl₂(H₂O)–OGa(OH)₂(H₂O) with each etchant"], "structures_ang": {"the separate cluster": ["O 1.676 0.951 2.424", "Ga 1.214 0.053 0.914", "O 1.095 1.254 -0.623", "O 2.348 -1.328 0.574", "O -0.640 -0.435 0.905", "Ga -1.889 -0.538 -0.542", "O -1.164 0.769 -1.640", "Cl -3.871 -0.011 0.248", "Cl -1.831 -2.561 -1.403", "H 1.085 1.699 2.597", "H 0.214 1.114 -1.157", "H -0.931 -0.863 1.729", "H 2.061 -1.847 -0.192", "H 1.839 1.193 -1.247", "H -1.203 0.550 -2.585"], "the reactants' complex": ["O 2.118 -0.444 -0.626", "Ga 0.293 -1.085 0.023", "O -1.545 -1.674 0.750", "O 0.711 -2.891 -0.185", "O -0.245 0.782 0.381", "Ga 0.775 2.309 0.810", "O 2.182 2.119 -0.374", "Cl 1.423 2.061 2.929", "Cl -0.393 4.147 0.528", "Cl -3.314 0.778 0.945", "O 0.972 -1.119 2.012", "O -0.421 -0.824 -1.864", "O -2.583 0.644 -2.101", "H 2.850 -0.859 -0.140", "H -1.940 -2.392 0.229", "H -0.607 -1.667 -2.309", "H 1.485 -3.007 -0.754", "H -2.369 1.536 -2.417", "H -2.908 0.771 -1.178", "H -1.249 -0.252 -1.962", "H 2.266 0.560 -0.568", "H 1.220 -0.259 2.406", "H 1.729 -1.712 2.154", "H -1.209 0.886 0.572", "H -2.240 -0.963 0.830", "H 3.000 2.554 -0.091"], "saddle 1": ["O 2.534 1.950 1.150", "Ga 1.160 1.003 0.402", "O 0.356 1.552 -1.286", "O -0.188 2.243 1.286", "O 0.342 -0.536 1.184", "Ga -0.594 -2.045 0.435", "O 0.590 -2.114 -1.075", "Cl -0.267 -4.089 1.246", "Cl -2.517 -1.634 -0.615", "Cl -1.900 -1.425 2.830", "O 2.323 -0.299 -0.638", "O -0.087 -0.337 -2.936", "O -2.612 1.281 1.442", "H 3.390 1.549 0.939", "H -0.420 2.131 -1.209", "H 0.067 2.547 2.172", "H -1.134 1.887 1.353", "H 0.099 -1.110 -2.331", "H 0.829 -3.017 -1.332", "H 0.143 0.815 -1.981", "H 2.707 0.060 -1.455", "H 1.756 -1.111 -0.895", "H -0.137 -0.345 2.016", "H -1.026 -0.407 -3.168", "H -2.912 1.033 0.553", "H -2.501 0.419 1.913"], "intermediate 1": ["O -1.935 0.034 -1.486", "Ga -1.573 -0.150 0.307", "O -2.871 -0.365 1.564", "O -0.393 -1.653 0.569", "O -0.452 1.334 0.697", "Ga -0.233 2.301 2.305", "O 0.422 -0.338 -2.704", "Cl 0.416 0.897 3.894", "Cl -2.173 3.215 2.802", "Cl 1.327 3.808 1.914", "O 0.240 -2.851 -1.659", "O 1.730 0.958 -0.716", "O 1.953 -0.854 1.385", "H -2.630 -0.568 -1.793", "H -3.526 0.348 1.533", "H 0.508 -1.379 0.950", "H -0.175 -2.171 -0.278", "H 0.446 -0.077 -3.637", "H -0.503 -0.152 -2.379", "H 2.269 1.712 -1.001", "H 1.087 -3.317 -1.586", "H 0.393 1.292 0.150", "H 1.802 -0.352 2.205", "H 1.372 0.533 -1.538", "H 0.428 -2.035 -2.184", "H 2.071 -0.171 0.687"], "saddle 2": ["O 1.036 -3.031 0.808", "Ga 0.314 -1.482 0.145", "O 0.334 0.074 1.357", "O 2.179 -0.838 -0.631", "O -0.410 -0.937 -1.458", "Ga -0.779 1.778 -1.943", "O -1.067 1.666 -0.097", "Cl 1.334 1.530 -2.634", "Cl -2.329 0.823 -3.211", "Cl -1.115 3.997 -2.278", "O -1.524 -2.029 0.903", "O 2.986 0.647 1.529", "O -3.118 0.028 0.611", "H 1.973 -3.106 0.580", "H -0.171 0.803 0.856", "H 2.691 -0.354 0.060", "H 1.999 -0.171 -1.327", "H -1.211 2.554 0.267", "H 1.250 0.409 1.534", "H -1.329 -1.222 -1.561", "H -1.511 -2.306 1.834", "H -2.434 0.682 0.312", "H -3.715 -0.079 -0.146", "H 3.317 1.549 1.390", "H -2.199 -1.281 0.827", "H 3.498 0.294 2.273"], "the products' complex": ["O 1.599 0.028 2.344", "Ga 0.530 1.146 1.360", "O 0.234 2.897 1.753", "O -1.105 0.185 1.206", "O 1.298 1.252 -0.412", "Ga -2.151 1.011 -2.307", "O -2.721 1.074 -0.547", "Cl -0.560 2.543 -2.675", "Cl -3.815 1.373 -3.717", "Cl -1.317 -1.026 -2.626", "O 1.919 -1.001 -1.429", "O 1.833 -2.259 0.967", "O -0.869 -2.346 0.679", "H 2.432 0.450 2.608", "H -0.142 3.014 2.639", "H -1.765 0.570 0.516", "H -1.021 -0.811 1.014", "H -3.100 1.934 -0.303", "H 0.761 1.733 -1.079", "H 0.109 -2.475 0.755", "H 1.943 -1.583 -0.627", "H 1.565 0.350 -0.840", "H 2.434 -2.916 1.350", "H 1.853 -1.458 1.559", "H 1.120 -1.266 -1.915", "H -1.062 -2.420 -0.270"]}, "run_times": ["search by a learned potential (OrbMol-v2) plus a model of solvation (26 atoms): 524 s on 32 vCPUs (Intel Xeon).", "convergence of saddles, with the descents to their ends, by B3LYP-D4 in C-PCM water, in PySCF, 4 runs (26 atoms): 844 to 872 s each on 16 vCPUs (AMD EPYC).", "relaxation of the lowest candidates by B3LYP-D4 in C-PCM water, in PySCF, 5 runs (26 atoms): 102 to 699 s each on 16 vCPUs (AMD EPYC, Intel Xeon).", "search by a learned potential (OrbMol-v2) plus a model of solvation, 8 runs (11 to 26 atoms): 64 to 954 s each on 16 vCPUs (AMD EPYC, Intel Xeon).", "vibrations by B3LYP-D4 in C-PCM water, in PySCF, 8 runs (26 atoms): 774 to 1,402 s each on 32 vCPUs (AMD EPYC, Intel Xeon).", "def2-TZVPD single points in PySCF, in four functionals in SMD water, and in ωB97M-V also in C-PCM and a vacuum, 9 runs (26 atoms): 626 to 1,333 s each on 8 vCPUs (AMD EPYC, Intel Xeon).", "relaxation of the lowest candidates by B3LYP-D4 in C-PCM water, in PySCF (15 atoms): 342 s on 8 vCPUs (AMD EPYC).", "vibrations by B3LYP-D4 in C-PCM water, in PySCF (15 atoms): 307 s on 16 vCPUs (Intel Xeon).", "relaxation of the lowest candidates by B3LYP-D4 in C-PCM water, in PySCF, 4 runs (2 to 11 atoms): 16 to 324 s each on 4 vCPUs (AMD EPYC).", "vibrations by B3LYP-D4 in C-PCM water, in PySCF, 4 runs (2 to 11 atoms): 7 to 170 s each on 4 vCPUs (AMD EPYC).", "search by a learned potential (OrbMol-v2) plus a model of solvation, 3 runs (2 to 10 atoms): 9 to 220 s each on 4 vCPUs (AMD EPYC).", "def2-TZVPD single points in PySCF, in four functionals in SMD water, and in ωB97M-V also in C-PCM and a vacuum, 5 runs (2 to 15 atoms): 9 to 477 s each on 4 vCPUs (AMD EPYC)."]}